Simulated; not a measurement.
{"formula": "GaCm3Br3", "space_group": "Pm-3m", "property": "band gap", "method": {"name": "HSE06, without phonons or spin–orbit coupling", "program": "dft", "known_error": "In our tests HSE06 left no gap in two magnets that are measured to have one of about 1 eV or more."}, "notes": ["The calculation keeps the crystal's symmetry, so it could miss a gap that needs orbitals or charges to order, or atoms to pair.", "The remaining notes are on the crystal's structure and ground state.", "Nearly all the compounds of Cm from which the hull is built are copies of like elements' compounds, so a missing competing phase is likelier than usual.", "Without a U, r²SCAN+rVV10 can turn an insulating oxide or halide with moments into a metal."], "caution": "The crystal's structure or ground state is in some doubt; see the notes after the results.", "structure": {"cell": {"a": 5.882}, "sites": [["Ga", "1a", 0, 0, 0], ["Cm", "3d", 0.5, 0, 0], ["Br", "3c", 0, 0.5, 0.5]], "relaxed_in": "r²SCAN+rVV10", "starting_structure": "a calculated one, made by putting other elements into a structure from the Materials Project or the Crystallography Open Database, with its cell estimated from like compounds, by learned potentials and a fit to DFT's volumes"}, "values": {"band_gap_eV": 0.0}, "ground_state": {"method": "r²SCAN+rVV10", "program": "dft", "energy_above_hull_meV_per_atom": 50, "band_gap_eV": 0.0, "band_gap_with_spin_orbit_eV": 0.0, "magnetic_order": "antiferromagnetic"}, "notes_on_the_results": {"notes": ["The remaining notes are on the crystal's structure and ground state.", "In its magnetic order, a distortion strains the crystal by up to 0.6%, which is averaged out in the structure that is given.", "r²SCAN+rVV10 can choose the wrong magnetic order in a metal."]}, "run_times": {"this_property": ["HSE06 single point with band energies (14 atoms, 50 k-points, bands at 7 k-points, spin-polarised): 11 min on 16 vCPUs (Intel Xeon).", "HSE06 single point with band energies (14 atoms, 50 k-points, bands at 7 k-points, spin-polarised): 7.1 min on 32 vCPUs (Intel Xeon).", "PBEsol+U single point, 3 runs (14 atoms, 9 k-points, spin-polarised): 11 to 14 s each on 4 vCPUs (Intel Xeon), summing to 38 s.", "PBEsol+U search for the lowest filling of the orbitals (14 atoms, 9 k-points, spin-polarised, light settings): 32 s on 4 vCPUs (Intel Xeon).", "Together these used 6.8 vCPU-hours."]}}